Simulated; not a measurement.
{"formula": "BaHCl3", "space_group": "P2_1/c", "property": "electric field gradients and quadrupole couplings", "method": {"name": "r²SCAN+rVV10", "program": "dft", "known_error": "In our tests on 74 crystals, 83 quadrupole couplings of various elements lay typically 10% from the measured ones, and within 25% four times in five, though small ones can be far off."}, "notes": ["The gradients are for atoms at rest. Vzz is the tensor's principal value of largest size. A coupling is the size of eQVzz/h, for the isotope's tabulated quadrupole moment Q (Stone, IAEA, INDC(NDS)-0833, 2021). A site's number counts its element's sites in the structure's order.", "Our tests had no ²H.", "The remaining notes are on the crystal's structure and ground state.", "The gap of a halide in r²SCAN+rVV10 is typically 25 to 35% too narrow, by our tests."], "caution": "Some of these results are doubtful; see the notes after them.", "values": {"sites": {"Ba": {"Vzz_1e21_V_per_m2": -8.47, "asymmetry": 1.0, "isotope": "137Ba", "quadrupole_coupling_size_MHz": 48.4, "highest_NQR_line_MHz": 27.9}, "H": {"Vzz_1e21_V_per_m2": 1.14, "asymmetry": 0.07, "isotope": "2H", "quadrupole_coupling_size_MHz": 0.079, "highest_NQR_line_MHz": 0.06}, "Cl1": {"Vzz_1e21_V_per_m2": -3.04, "asymmetry": 0.42, "Vzz_axis": "at 90° to its shortest bond (to Ba)", "isotope": "35Cl", "quadrupole_coupling_size_MHz": 6.01, "highest_NQR_line_MHz": 3.09}, "Cl2": {"Vzz_1e21_V_per_m2": 5.02, "asymmetry": 0.27, "Vzz_axis": "towards a neighbouring H", "isotope": "35Cl", "quadrupole_coupling_size_MHz": 9.92, "highest_NQR_line_MHz": 5.02}, "Cl3": {"Vzz_1e21_V_per_m2": 20.7, "asymmetry": 0.11, "Vzz_axis": "towards a neighbouring H", "isotope": "35Cl", "quadrupole_coupling_size_MHz": 41.0, "highest_NQR_line_MHz": 20.5}}}, "structure": {"cell": {"a": 6.714, "b": 8.369, "c": 10.975, "beta": 124.55}, "sites": [["Ba", "4e", 0.164, 0.1223, 0.2387], ["H", "4e", 0.2747, 0.5606, 0.109], ["Cl", "4e", 0.1088, 0.1709, 0.9445], ["Cl", "4e", 0.2936, 0.6587, 0.9652], ["Cl", "4e", 0.334, 0.0005, 0.7428]], "relaxed_in": "r²SCAN+rVV10", "starting_structure": "a calculated one from the Alexandria database"}, "ground_state": {"method": "r²SCAN+rVV10", "program": "dft", "energy_above_hull_meV_per_atom": 41, "magnetic_order": "none"}, "notes_on_the_results": {"notes": ["By Löwdin's projections, Cl1's p orbital along the axis of Vzz holds 1.89 electrons, and the two across it 1.82 each on average; Cl2's p orbital along the axis of Vzz holds 1.75 electrons, and the two across it 1.86 each on average; Cl3's p orbital along the axis of Vzz holds 1.49 electrons, and the two across it 1.91 each on average. These counts move charge from anions to cations, so they compare only between sites with like neighbours, and to about 0.03 electron. In our tests such counts followed large changes of a gradient, but not always those of about 10%.", "Where the asymmetry is near 1, Vzz's sign and axis say little."]}, "run_times": {"this_property": ["r²SCAN+rVV10 single point with electric field gradients (20 atoms, 72 k-points): 20 s on 16 vCPUs (Intel Xeon).", "r²SCAN+rVV10 single point (20 atoms, 72 k-points): 17 s on 16 vCPUs (Intel Xeon).", "Together these used 9.9 vCPU-minutes."]}}